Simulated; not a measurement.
{"series": "on amorphous SiO₂ with 4.1 OH per nm²: HfCl₄ loses one Cl after another, the first as it arrives from the gas", "what_changes": "the number of ligands already lost", "about": "These values are gathered from the members' own records, and the series may have further members that aren't given here. A pair of members is compared in the methods that have both. The methods disagree on it if two put it in opposite orders, each by more than any stated margin, and it's otherwise too close to tell if one is within that margin. Signs are counted likewise. A percentage is null where the mean size is within the margin. Agreement between methods doesn't show that they're right.", "quantities": [{"quantity": "the barrier from the lowest earlier minimum on the surface to the saddle, in eV", "methods_and_checks": ["Plane-wave PAW DFT on slabs in the DFT code, with no zero-point terms. A learned potential proposed the structures, r²SCAN+rVV10 converged them, and any other method is a single point on those. This sort of step missed our check against measurements. Against 4 measured apparent activation energies, of silanes with silica's OH and of water with Al–CH₃, with zero-point terms added, r²SCAN+rVV10 was off by 0.27 eV on average (31% of their mean size), and too low in 2. On the same structures the error was 0.26 eV (30%) in HSE06-D3(BJ), 0.28 eV (33%) in rev-vdW-DF2, 0.48 eV (56%) in RPBE. Of 5 differences over 0.3 eV between those cases, r²SCAN+rVV10 had the right sign in 3, and was off by 0.45 eV (55%) on average. One reference was measured in supercritical CO₂, and one is our slope through two measured rates. No barrier of a metal precursor, or on a nitride, was checked. As a rough test of energies, one molecule's ligand exchanges in r²SCAN+rVV10 released this share of a whole cycle's measured heat, which includes the film's condensation: 72% for Al₂O₃. RPBE has no dispersion term, so can put a state that dispersion binds, as it does a large adsorbed molecule, far too high. The methods' agreement is therefore also counted without it."], "members": [{"member": "0", "note": "It lies at whichever site of one amorphous patch its own search chose, so a difference from another member can be that of their sites.", "r²SCAN+rVV10": 0.58, "HSE06-D3(BJ)": 0.74, "rev-vdW-DF2": 0.58, "RPBE": 0.56, "ωB97M-V": 0.71}, {"member": "1", "note": "Its own record lists a doubt. Its first exchange was kept to paired silanols, and so may be at another site than that exchange's own record has. Its path starts with a bond already parted, so its barrier may be only a later part's. It lies at whichever site of one amorphous patch its own search chose, so a difference from another member can be that of their sites.", "r²SCAN+rVV10": 0.6, "HSE06-D3(BJ)": 0.53, "rev-vdW-DF2": 0.47, "RPBE": 0.24, "ωB97M-V": 0.57}, {"member": "2", "note": "Its first exchange was kept to paired silanols, and so may be at another site than that exchange's own record has. It lies at whichever site of one amorphous patch its own search chose, so a difference from another member can be that of their sites.", "r²SCAN+rVV10": 0.97, "HSE06-D3(BJ)": 0.99, "rev-vdW-DF2": 0.88, "RPBE": 0.87, "ωB97M-V": 0.94}], "agreement": {"margin": 0.03, "all methods but RPBE": {"on_each_member's_sign": {"agree": 3, "disagree": 0}, "on_each_pair's_order": {"agree": 2, "disagree": 0, "too_close_to_tell": 1}}, "all methods": {"on_each_member's_sign": {"agree": 3, "disagree": 0}, "on_each_pair's_order": {"agree": 2, "disagree": 0, "too_close_to_tell": 1}}, "HSE06-D3(BJ) against r²SCAN+rVV10": {"on_each_member's_sign": {"agree": 3, "disagree": 0}, "on_each_pair's_order": {"agree": 2, "disagree": 0, "too_close_to_tell": 1}, "mean_difference": 0.0367, "mean_absolute_difference_as_percent_of_the_mean_size": 11.6, "mean_absolute_difference_in_changes_between_members_as_percent_of_their_mean_size": 59.0}, "rev-vdW-DF2 against r²SCAN+rVV10": {"on_each_member's_sign": {"agree": 3, "disagree": 0}, "on_each_pair's_order": {"agree": 2, "disagree": 0, "too_close_to_tell": 1}, "mean_difference": -0.0733, "mean_absolute_difference_as_percent_of_the_mean_size": 10.2, "mean_absolute_difference_in_changes_between_members_as_percent_of_their_mean_size": 33.3}, "ωB97M-V against r²SCAN+rVV10": {"on_each_member's_sign": {"agree": 3, "disagree": 0}, "on_each_pair's_order": {"agree": 2, "disagree": 0, "too_close_to_tell": 1}, "mean_difference": 0.0233, "mean_absolute_difference_as_percent_of_the_mean_size": 8.8, "mean_absolute_difference_in_changes_between_members_as_percent_of_their_mean_size": 41.0}, "RPBE against r²SCAN+rVV10": {"on_each_member's_sign": {"agree": 3, "disagree": 0}, "on_each_pair's_order": {"agree": 2, "disagree": 0, "too_close_to_tell": 1}, "mean_difference": -0.16, "mean_absolute_difference_as_percent_of_the_mean_size": 22.3, "mean_absolute_difference_in_changes_between_members_as_percent_of_their_mean_size": 87.2}}}, {"quantity": "the largest rise on the whole way from the reactants to the products, any desorption included, in eV", "methods_and_checks": ["Plane-wave PAW DFT on slabs in the DFT code, with no zero-point terms. A learned potential proposed the structures, r²SCAN+rVV10 converged them, and any other method is a single point on those. This sort of step missed our check against measurements. Against 4 measured apparent activation energies, of silanes with silica's OH and of water with Al–CH₃, with zero-point terms added, r²SCAN+rVV10 was off by 0.27 eV on average (31% of their mean size), and too low in 2. On the same structures the error was 0.26 eV (30%) in HSE06-D3(BJ), 0.28 eV (33%) in rev-vdW-DF2, 0.48 eV (56%) in RPBE. Of 5 differences over 0.3 eV between those cases, r²SCAN+rVV10 had the right sign in 3, and was off by 0.45 eV (55%) on average. One reference was measured in supercritical CO₂, and one is our slope through two measured rates. No barrier of a metal precursor, or on a nitride, was checked. As a rough test of energies, one molecule's ligand exchanges in r²SCAN+rVV10 released this share of a whole cycle's measured heat, which includes the film's condensation: 72% for Al₂O₃. RPBE has no dispersion term, so can put a state that dispersion binds, as it does a large adsorbed molecule, far too high. The methods' agreement is therefore also counted without it."], "members": [{"member": "0", "note": "It lies at whichever site of one amorphous patch its own search chose, so a difference from another member can be that of their sites.", "r²SCAN+rVV10": 0.68, "HSE06-D3(BJ)": 0.76, "rev-vdW-DF2": 0.61, "RPBE": 0.63, "ωB97M-V": 0.71}, {"member": "1", "note": "Its own record lists a doubt. Its first exchange was kept to paired silanols, and so may be at another site than that exchange's own record has. Its path starts with a bond already parted, so its barrier may be only a later part's. It lies at whichever site of one amorphous patch its own search chose, so a difference from another member can be that of their sites.", "r²SCAN+rVV10": 0.89, "HSE06-D3(BJ)": 0.78, "rev-vdW-DF2": 0.68, "RPBE": 0.5, "ωB97M-V": 0.84}, {"member": "2", "note": "Its first exchange was kept to paired silanols, and so may be at another site than that exchange's own record has. It lies at whichever site of one amorphous patch its own search chose, so a difference from another member can be that of their sites.", "r²SCAN+rVV10": 1.32, "HSE06-D3(BJ)": 1.3, "rev-vdW-DF2": 1.17, "RPBE": 0.87, "ωB97M-V": 1.27}], "agreement": {"margin": 0.03, "all methods but RPBE": {"on_each_member's_sign": {"agree": 3, "disagree": 0}, "on_each_pair's_order": {"agree": 2, "disagree": 0, "too_close_to_tell": 1}}, "all methods": {"on_each_member's_sign": {"agree": 3, "disagree": 0}, "on_each_pair's_order": {"agree": 2, "disagree": 1}}, "HSE06-D3(BJ) against r²SCAN+rVV10": {"on_each_member's_sign": {"agree": 3, "disagree": 0}, "on_each_pair's_order": {"agree": 2, "disagree": 0, "too_close_to_tell": 1}, "mean_difference": -0.0167, "mean_absolute_difference_as_percent_of_the_mean_size": 7.3, "mean_absolute_difference_in_changes_between_members_as_percent_of_their_mean_size": 29.7}, "rev-vdW-DF2 against r²SCAN+rVV10": {"on_each_member's_sign": {"agree": 3, "disagree": 0}, "on_each_pair's_order": {"agree": 3, "disagree": 0}, "mean_difference": -0.143, "mean_absolute_difference_as_percent_of_the_mean_size": 14.9, "mean_absolute_difference_in_changes_between_members_as_percent_of_their_mean_size": 21.9}, "ωB97M-V against r²SCAN+rVV10": {"on_each_member's_sign": {"agree": 3, "disagree": 0}, "on_each_pair's_order": {"agree": 3, "disagree": 0}, "mean_difference": -0.0233, "mean_absolute_difference_as_percent_of_the_mean_size": 4.5, "mean_absolute_difference_in_changes_between_members_as_percent_of_their_mean_size": 12.5}, "RPBE against r²SCAN+rVV10": {"on_each_member's_sign": {"agree": 3, "disagree": 0}, "on_each_pair's_order": {"agree": 2, "disagree": 1}, "mean_difference": -0.297, "mean_absolute_difference_as_percent_of_the_mean_size": 30.8, "mean_absolute_difference_in_changes_between_members_as_percent_of_their_mean_size": 62.5}}}, {"quantity": "the reaction energy, in eV", "methods_and_checks": ["Plane-wave PAW DFT on slabs in the DFT code, with no zero-point terms. A learned potential proposed the structures, r²SCAN+rVV10 converged them, and any other method is a single point on those. This sort of step missed our check against measurements. Against 4 measured apparent activation energies, of silanes with silica's OH and of water with Al–CH₃, with zero-point terms added, r²SCAN+rVV10 was off by 0.27 eV on average (31% of their mean size), and too low in 2. On the same structures the error was 0.26 eV (30%) in HSE06-D3(BJ), 0.28 eV (33%) in rev-vdW-DF2, 0.48 eV (56%) in RPBE. Of 5 differences over 0.3 eV between those cases, r²SCAN+rVV10 had the right sign in 3, and was off by 0.45 eV (55%) on average. One reference was measured in supercritical CO₂, and one is our slope through two measured rates. No barrier of a metal precursor, or on a nitride, was checked. As a rough test of energies, one molecule's ligand exchanges in r²SCAN+rVV10 released this share of a whole cycle's measured heat, which includes the film's condensation: 72% for Al₂O₃. RPBE has no dispersion term, so can put a state that dispersion binds, as it does a large adsorbed molecule, far too high. The methods' agreement is therefore also counted without it."], "members": [{"member": "0", "note": "It lies at whichever site of one amorphous patch its own search chose, so a difference from another member can be that of their sites.", "r²SCAN+rVV10": -0.57, "HSE06-D3(BJ)": -0.58, "rev-vdW-DF2": -0.41, "RPBE": 0.23, "ωB97M-V": -0.64}, {"member": "1", "note": "Its own record lists a doubt. Its first exchange was kept to paired silanols, and so may be at another site than that exchange's own record has. Its path starts with a bond already parted, so its barrier may be only a later part's. It lies at whichever site of one amorphous patch its own search chose, so a difference from another member can be that of their sites.", "r²SCAN+rVV10": 0.89, "HSE06-D3(BJ)": 0.78, "rev-vdW-DF2": 0.68, "RPBE": 0.14, "ωB97M-V": 0.84}, {"member": "2", "note": "Its first exchange was kept to paired silanols, and so may be at another site than that exchange's own record has. It lies at whichever site of one amorphous patch its own search chose, so a difference from another member can be that of their sites.", "r²SCAN+rVV10": 1.32, "HSE06-D3(BJ)": 1.3, "rev-vdW-DF2": 1.17, "RPBE": 0.86, "ωB97M-V": 1.27}], "agreement": {"margin": 0.03, "all methods but RPBE": {"on_each_member's_sign": {"agree": 3, "disagree": 0}, "on_each_pair's_order": {"agree": 3, "disagree": 0}}, "all methods": {"on_each_member's_sign": {"agree": 2, "disagree": 1}, "on_each_pair's_order": {"agree": 2, "disagree": 1}}, "HSE06-D3(BJ) against r²SCAN+rVV10": {"on_each_member's_sign": {"agree": 3, "disagree": 0}, "on_each_pair's_order": {"agree": 3, "disagree": 0}, "mean_difference": -0.0467, "mean_absolute_difference_as_percent_of_the_mean_size": 5.0, "mean_absolute_difference_in_changes_between_members_as_percent_of_their_mean_size": 5.3}, "rev-vdW-DF2 against r²SCAN+rVV10": {"on_each_member's_sign": {"agree": 3, "disagree": 0}, "on_each_pair's_order": {"agree": 3, "disagree": 0}, "mean_difference": -0.0667, "mean_absolute_difference_as_percent_of_the_mean_size": 18.7, "mean_absolute_difference_in_changes_between_members_as_percent_of_their_mean_size": 19.6}, "ωB97M-V against r²SCAN+rVV10": {"on_each_member's_sign": {"agree": 3, "disagree": 0}, "on_each_pair's_order": {"agree": 3, "disagree": 0}, "mean_difference": -0.0567, "mean_absolute_difference_as_percent_of_the_mean_size": 6.1, "mean_absolute_difference_in_changes_between_members_as_percent_of_their_mean_size": 1.1}, "RPBE against r²SCAN+rVV10": {"on_each_member's_sign": {"agree": 2, "disagree": 1}, "on_each_pair's_order": {"agree": 2, "disagree": 1}, "mean_difference": -0.137, "mean_absolute_difference_as_percent_of_the_mean_size": 72.3, "mean_absolute_difference_in_changes_between_members_as_percent_of_their_mean_size": 82.0}}}]}